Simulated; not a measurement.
{"formula": "La2ZnIrO6", "space_group": "P2_1/c", "property": "surface energy and band edges", "of": {"face": "(0 1 0)", "termination": "2 O, with La at 0.90 Å beneath it as cut"}, "method": {"name": "r²SCAN on a slab, with HSE06 for the band edges that are marked so", "program": "dft", "known_error": "Magnets with a gap are untested, and on ten faces of other crystals ionisation energies were on average 0.8 eV too low in r²SCAN and 0.4 eV off in HSE06, and up to 1.7 and 1.1 too low."}, "notes": ["Those differ slightly, which adds to the error of any difference between the runs, and can by itself fail a check.", "The slab was started in the crystal's magnetic order, and no other was tried at the face.", "The moments are sizes, for each element's outermost atoms, however deep those lie. Each is within a sphere whose radius is about 0.4 of its atom's shortest bond, so a change in that bond at the face changes the value by that alone.", "The cut breaks 13.6 La–O (2.52 to 2.65 Å), 4.5 Ir–O (2.01 Å) and 4.5 Zn–O (2.07 Å) bonds per nm², for the two new faces together.", "The slab's atoms weren't shaken in DFT, so any distortion that orders the orbitals at the face may have been missed. In our tests with a U on six faces whose ions have a choice of orbitals, shaking lowered two surface energies, by 12 and 23%.", "The slab is bare and stoichiometric. A learned potential (PET-OMat) chose its cut and starting positions, from which r²SCAN relaxed it, with its middle held. A reconstruction may have been missed.", "The values leave out spin–orbit coupling.", "The remaining notes are on the crystal's structure and ground state.", "The magnetic orders were compared without spin–orbit coupling, which is strong on Ir, and can change which is lowest.", "r²SCAN can choose the wrong magnetic order, or give one to a crystal that really has none."], "caution": "The crystal's structure or ground state is in some doubt; see the notes after the results.", "values": {"surface_energy_J_per_m2": 1.38, "ionisation_energy_eV": 4.75, "electron_affinity_eV": 4.58, "ionisation_energy_hse06_eV": 5.54, "electron_affinity_hse06_eV": 4.11, "gap_at_face_eV": 0.17, "tensile_surface_stress_averaged_over_directions_N_per_m": 0.9, "outer_atoms_move_out_from_slab_middle_A": {"O": {"least": -0.31, "greatest": -0.18}}, "moment_within_spheres_of_topmost_atoms_μB": {"Ir": 0.43}, "their_moment_within_spheres_in_the_crystal_μB": {"Ir": 0.46}}, "structure": {"cell": {"a": 5.59, "b": 5.723, "c": 9.631, "beta": 125.12}, "sites": [["La", "4e", 0.2348, 0.0523, 0.7487], ["Zn", "2a", 0, 0, 0], ["Ir", "2d", 0.5, 0, 0.5], ["O", "4e", 0.1552, 0.2052, 0.4516], ["O", "4e", 0.2588, 0.7132, 0.4543], ["O", "4e", 0.3427, 0.0193, 0.2542]], "relaxed_in": "r²SCAN", "starting_structure": "a calculated one from the Materials Project", "slab": {"atoms": 60, "thickness_A": 17.2, "surface_cell": {"a": 5.59, "b": 7.88, "gamma": 90.4}}}, "ground_state": {"method": "r²SCAN", "program": "dft", "energy_above_hull_meV_per_atom": 12, "magnetic_order": "ferromagnetic", "kind_of_order_is_decided_in_this_method": false}, "notes_on_the_results": {"notes": ["Another cut of this face gives 1.36 J/m².", "The remaining notes are on the crystal's structure and ground state.", "The magnetic order is undecided, since the lowest states are too close to rank with confidence.", "The gap depends on the order: in r²SCAN and on the same k-points, another state, with opposed spins and no net moment, has a gap that is 0.16 eV wider.", "Without a U, the gap in r²SCAN of a compound with moments on an open d shell can be several times too narrow."]}, "run_times": {"this_property": ["The learned potential PET-OMat, first guess at the structure, which DFT may not use (20 atoms): 10 s on 4 vCPUs (Intel Xeon).", "The learned potential PET-OMat, screening and relaxations of candidate slabs, 4 runs (at most 96 atoms): from 90 s (1 face) to 6.7 min (14 faces) on 16 vCPUs, summing to 12 min.", "r²SCAN relaxation in a fixed cell, 10 runs (spin-polarised, cell with vacuum): from 1.9 min (40 atoms, 12 k-points, 7 steps) to 4.0 min (120 atoms, 6 k-points, 7 steps) on 16 vCPUs (AMD EPYC), summing to 28 min.", "r²SCAN single point, 20 runs (spin-polarised): from 21 s (20 atoms, 150 k-points) to 4.8 min (60 atoms, 24 k-points, cell with vacuum) on 16 vCPUs (AMD EPYC), summing to 40 min.", "r²SCAN single point with band energies, 6 runs (spin-polarised): from 14 s (20 atoms, 72 k-points, bands at 1 k-point) to 9.2 min (120 atoms, 12 k-points, bands at 17 k-points, cell with vacuum) on 16 vCPUs (AMD EPYC), summing to 34 min.", "r²SCAN single point with band energies (20 atoms, 36 k-points, bands at 1 k-point, spin-polarised): 20 s on 4 vCPUs (AMD EPYC).", "HSE06 single point with band energies (20 atoms, 36 k-points, bands at 4 k-points, spin-polarised): 90 s on 16 vCPUs (AMD EPYC).", "HSE06 single point, 2 runs (80 atoms, 4 k-points, spin-polarised, cell with vacuum): 2.9 to 3.7 h each on 32 vCPUs (AMD EPYC).", "HSE06 single point, 3 runs (40 atoms, 9 k-points, spin-polarised, cell with vacuum): 49 to 83 min each on 16 vCPUs (AMD EPYC), summing to 3.5 h.", "r²SCAN single point (60 atoms, 100 k-points, spin-polarised, cell with vacuum): 1.8 h on 16 vCPUs (AMD EPYC).", "Together these used 326 vCPU-hours.", "These runs were for 5 cuts of its faces together."]}}